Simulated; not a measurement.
{"material": "amorphous SiO₂/largely crystalline HfO₂ with an oxide layer of 75% Ga and 25% Te", "family": "dipole layers between amorphous silica and largely crystalline hafnia", "design": {"dopant": "Te", "codopant": "Ga", "share": 75}, "added_cations_1e14_per_cm2": {"Ga": 5.44, "Te": 1.81}, "method": "Learned potentials made this structure. NEP89 quenched the two films, and PET-MAD relaxed them, and then, with every mass set to 25 u, melted the middle of the stack at 5000 K, held it at 3200 K for 4.5 ps, cooled it to 1400 K in 9 ps and then to 100 K, and relaxed it. r²SCAN at 500 eV (PAW, Γ point, dipole correction) then relaxed it for up to 12 steps, towards 0.12 eV/Å. Atoms tagged 0 stayed where the potentials put them, and those tagged 2 moved as one body. The undoped stacks' and crystalline oxides' values were calculated beforehand in the DFT code, with the same PAW files. A threshold shift is the vacuum step of a blank, which is the same stack with a layer of HfO₂, less this stack's.", "check_against_measurements": "This method missed its check: for six elements, differences between mean shifts were 0.32 V off, where 0.25 was allowed and predicting no change gives 0.44. That supports a large change's direction, and not its size. The other quantities are unchecked. No measured shift was compared for Ga. No measured shift was compared for Te.", "limits": "There is no silicon channel, gate metal or fixed charge, and the layer was put at the interface by hand. The potentials have no explicit long-range electrostatics. PET-MAD's energies favour large dipoles more than r²SCAN's do, so it probably exaggerates differences between layers. The slab's free faces can set its gap. The melt's height is fixed by an assumed volume for each oxide, which the added thickness mostly repeats.", "note": "This is one small glass. Its step scatters from glass to glass by 0.6 to 1.2 V, depending on the layer, so only the mean of many is a prediction. A state's shares are as the DFT code divides it among the atoms, and another division would give other shares.", "zero_of_the_shifts": "The blank only adds HfO₂ to HfO₂, which should shift nothing, yet its vacuum step lies 0.26 ± 0.05 V from that of the stack with no layer, for an unknown cause. So the zero of these shifts is unsure by about that much, and those from the blank were mostly more negative than the measured ones. This layer's mean shift is negative from the blank and positive from the stack with no layer, so the calculation doesn't show which way it moves a threshold.", "threshold_shift_of_all_cells_V": {"mean": -0.071, "standard_error": 0.067, "cells": 128, "mean_from_the_stack_with_no_layer": 0.193}, "r2SCAN": {"vacuum_step_hafnia_less_silica_eV": -2.373, "slab_gap_eV": 3.713, "highest_filled_state_shares": {"O": 0.92, "Si": 0.0, "Hf": 0.02, "Ga": 0.02, "Te": 0.04}, "lowest_empty_state_shares": {"O": 0.39, "Si": 0.0, "Hf": 0.6, "Ga": 0.01, "Te": 0.0}, "threshold_shift_V": 0.945, "largest_force_left_eV_per_angstrom": 0.059, "dopants": {"Ga": {"effective_coordination_number": 4.23, "oxygen_bond_angstrom": 1.88, "share_of_its_oxygens_on_Si": 0.19, "share_of_its_oxygens_on_Hf": 0.62}, "Te": {"effective_coordination_number": 3.36, "oxygen_bond_angstrom": 1.943, "share_of_its_oxygens_on_Si": 0.0, "share_of_its_oxygens_on_Hf": 0.57}}, "Si_O_Si_bridges": 45, "oxygens_on_one_Si": 6, "O_O_bonds": 0}, "structure_from_the_learned_potentials": {"cell_angstrom": [10.5, 10.5, 29.0], "elements": "O Si Si Si O O O Si O O O Si Si O Si O Si Si Si O Si O O Si O O O Si Si O O O O O Si O O Si O O Si O O O O Si O O Si O O O O Si O Si O O O Si Si O O Si O O O O O O O O O O O O O O O Hf O O O Hf O O O Hf O O Hf O Hf O O O O Hf O O O Hf O O Hf O O Hf Hf Hf O O O Hf O Hf O O O O O Hf Hf Hf Hf O O O Hf Hf O O Hf O O O Hf Hf Hf O Hf O O O O Ga Ga O O O Ga O Ga O O Ga Te Te O O O O O O Ga", "tags": "001111000001101110010001101001100011101001111100110101001111100011011110122121111112121212212111211222211221211221212212121221111222122211212221111111111111111111111", "positions_angstrom": [[3.377, 3.662, 5.898], [4.443, 4.417, 6.882], [7.188, 6.636, 9.051], [0.967, 1.298, 14.45], [7.304, 7.495, 12.24], [1.272, 5.875, 11.472], [4.053, 10.207, 8.347], [3.452, 9.07, 7.344], [10.32, 10.194, 5.712], [0.429, 7.787, 6.995], [9.6, 4.135, 7.21], [3.686, 8.726, 12.079], [4.586, 0.294, 9.77], [0.727, 4.237, 5.255], [6.374, 3.854, 11.86], [4.0, 1.817, 9.93], [0.897, 7.45, 11.299], [1.226, 7.245, 8.344], [0.24, 4.218, 8.328], [2.714, 4.835, 13.381], [5.361, 7.169, 6.827], [0.87, 9.965, 8.167], [9.397, 2.346, 5.221], [8.443, 8.188, 11.304], [0.671, 1.136, 10.161], [4.699, 8.564, 6.44], [8.069, 1.895, 10.217], [9.644, 3.925, 5.623], [10.428, 0.563, 8.842], [2.117, 8.314, 11.899], [8.99, 10.329, 9.124], [4.219, 6.012, 6.76], [7.773, 5.666, 7.854], [6.551, 6.678, 5.835], [0.787, 1.918, 11.594], [5.866, 3.533, 10.348], [9.961, 3.784, 9.703], [0.819, 9.331, 6.667], [5.89, 2.588, 12.692], [2.749, 7.837, 8.182], [1.814, 3.294, 6.101], [8.299, 7.603, 9.759], [1.289, 1.064, 12.867], [3.877, 9.153, 13.61], [5.862, 5.222, 12.611], [2.318, 4.661, 11.834], [6.019, 4.172, 6.49], [0.948, 5.666, 8.44], [7.783, 0.307, 10.104], [6.223, 0.19, 9.688], [9.992, 1.498, 7.589], [9.93, 7.874, 11.915], [1.41, 1.772, 5.691], [4.341, 3.423, 9.89], [2.364, 9.515, 6.216], [7.235, 5.285, 6.345], [4.662, 7.46, 11.76], [1.665, 3.228, 11.474], [0.699, 7.812, 9.745], [8.941, 3.116, 10.812], [6.02, 6.597, 11.774], [4.112, 3.984, 8.407], [5.928, 7.349, 8.354], [10.37, 1.303, 6.007], [6.417, 6.012, 10.312], [9.807, 2.415, 11.982], [1.483, 3.366, 7.699], [8.071, 9.793, 11.368], [4.043, 9.915, 11.018], [7.976, 4.116, 11.603], [3.583, 4.528, 10.83], [8.346, 4.826, 5.228], [2.265, 4.81, 16.279], [3.525, 5.288, 21.961], [0.024, 0.037, 21.958], [8.645, 1.404, 20.101], [7.024, 7.816, 21.771], [5.224, 4.054, 20.123], [1.888, 1.39, 20.133], [3.365, 7.999, 19.7], [5.33, 6.976, 20.087], [8.91, 9.155, 19.813], [1.636, 9.156, 19.936], [0.025, 3.814, 23.347], [1.844, 7.299, 15.034], [8.773, 2.521, 23.718], [8.601, 3.917, 19.7], [1.774, 1.151, 22.241], [7.45, 2.068, 14.928], [5.274, 7.773, 23.727], [3.525, 3.813, 23.344], [7.144, 1.565, 17.952], [5.276, 1.15, 22.241], [0.018, 9.507, 18.011], [1.728, 6.614, 20.065], [9.88, 1.648, 14.722], [3.523, 2.562, 21.758], [8.731, 0.149, 18.382], [3.785, 4.083, 18.041], [1.778, 4.961, 23.778], [3.524, 0.035, 21.955], [8.775, 6.406, 22.258], [1.774, 2.52, 23.712], [4.941, 10.461, 16.651], [3.603, 10.083, 15.304], [8.775, 10.217, 23.775], [0.025, 5.29, 21.966], [7.301, 7.846, 19.685], [0.024, 9.07, 23.354], [1.737, 0.134, 18.507], [1.82, 3.906, 19.704], [5.275, 2.519, 23.713], [0.017, 2.566, 21.76], [1.876, 5.371, 18.221], [5.275, 4.96, 23.777], [0.045, 7.954, 19.583], [0.016, 7.817, 21.772], [8.772, 7.774, 23.733], [6.126, 0.061, 14.261], [7.023, 2.564, 21.758], [10.364, 5.003, 14.539], [8.774, 1.154, 22.244], [6.942, 2.74, 19.666], [5.277, 6.402, 22.255], [7.026, 3.813, 23.346], [3.818, 9.79, 19.054], [5.228, 1.416, 19.88], [10.449, 4.627, 18.26], [3.291, 3.003, 16.202], [3.525, 9.069, 23.35], [7.027, 5.289, 21.963], [1.776, 10.216, 23.772], [10.442, 2.965, 19.618], [5.274, 10.216, 23.773], [1.772, 7.774, 23.725], [8.776, 4.962, 23.779], [5.285, 5.423, 18.657], [3.502, 2.738, 19.626], [7.025, 9.068, 23.353], [6.796, 9.531, 18.732], [1.775, 6.403, 22.255], [7.026, 0.036, 21.958], [3.522, 7.814, 21.77], [8.943, 6.661, 20.108], [2.962, 1.719, 17.764], [9.941, 3.456, 15.291], [5.358, 0.102, 18.382], [3.697, 1.503, 14.716], [0.683, 7.077, 17.696], [5.291, 3.154, 15.767], [5.519, 1.885, 14.283], [8.369, 10.239, 16.371], [8.548, 4.979, 18.115], [3.622, 6.63, 18.222], [6.619, 4.027, 18.022], [1.591, 5.497, 14.654], [8.009, 0.253, 14.591], [0.776, 8.378, 16.17], [10.496, 1.489, 18.264], [7.197, 6.406, 18.211], [2.389, 9.14, 16.955], [1.493, 10.455, 15.156], [8.61, 3.868, 16.524], [1.464, 2.652, 15.235], [6.992, 2.882, 16.557]]}, "structure_after_r2SCAN": {"cell_angstrom": [10.5, 10.5, 29.0], "elements": "O Si Si Si O O O Si O O O Si Si O Si O Si Si Si O Si O O Si O O O Si Si O O O O O Si O O Si O O Si O O O O Si O O Si O O O O Si O Si O O O Si Si O O Si O O O O O O O O O O O O O O O Hf O O O Hf O O O Hf O O Hf O Hf O O O O Hf O O O Hf O O Hf O O Hf Hf Hf O O O Hf O Hf O O O O O Hf Hf Hf Hf O O O Hf Hf O O Hf O O O Hf Hf Hf O Hf O O O O Ga Ga O O O Ga O Ga O O Ga Te Te O O O O O O Ga", "tags": "001111000001101110010001101001100011101001111100110101001111100011011110122121111112121212212111211222211221211221212212121221111222122211212221111111111111111111111", "positions_angstrom": [[3.377, 3.662, 5.898], [4.443, 4.417, 6.882], [7.19, 6.624, 9.036], [1.238, 1.053, 14.412], [7.305, 7.419, 12.218], [1.328, 5.819, 11.489], [4.053, 10.207, 8.347], [3.452, 9.07, 7.344], [10.32, 10.194, 5.712], [0.429, 7.787, 6.995], [9.6, 4.135, 7.21], [3.739, 8.623, 12.014], [4.611, 0.262, 9.768], [0.727, 4.237, 5.255], [6.45, 3.777, 11.868], [4.038, 1.787, 9.932], [0.929, 7.39, 11.306], [1.226, 7.245, 8.344], [0.24, 4.218, 8.328], [2.867, 4.707, 13.33], [5.361, 7.169, 6.827], [0.87, 9.965, 8.167], [9.397, 2.346, 5.221], [8.46, 8.12, 11.303], [0.684, 1.104, 10.164], [4.699, 8.564, 6.44], [8.129, 1.835, 10.338], [9.644, 3.925, 5.623], [10.428, 0.563, 8.842], [2.148, 8.26, 11.916], [8.997, 10.32, 9.127], [4.219, 6.012, 6.76], [7.773, 5.666, 7.854], [6.551, 6.678, 5.835], [0.874, 1.868, 11.592], [5.912, 3.454, 10.368], [9.989, 3.746, 9.713], [0.819, 9.331, 6.667], [6.066, 2.498, 12.73], [2.749, 7.837, 8.182], [1.814, 3.294, 6.101], [8.301, 7.585, 9.751], [1.451, 0.964, 12.802], [4.065, 8.972, 13.545], [5.897, 5.142, 12.592], [2.393, 4.608, 11.802], [6.019, 4.172, 6.49], [0.948, 5.666, 8.44], [7.812, 0.264, 10.139], [6.25, 0.162, 9.723], [9.992, 1.498, 7.589], [9.945, 7.779, 11.918], [1.41, 1.772, 5.691], [4.392, 3.391, 9.872], [2.364, 9.515, 6.216], [7.235, 5.285, 6.345], [4.666, 7.34, 11.634], [1.748, 3.175, 11.43], [0.72, 7.79, 9.764], [9.02, 3.074, 10.864], [6.039, 6.503, 11.728], [4.112, 3.984, 8.407], [5.928, 7.349, 8.354], [10.37, 1.303, 6.007], [6.461, 5.925, 10.276], [9.919, 2.402, 12.039], [1.483, 3.366, 7.699], [8.12, 9.73, 11.387], [4.067, 9.854, 11.0], [8.046, 4.084, 11.631], [3.648, 4.512, 10.797], [8.346, 4.826, 5.228], [2.602, 4.556, 16.281], [3.89, 5.025, 21.962], [0.389, -0.226, 21.959], [8.991, 1.127, 20.097], [7.389, 7.552, 21.772], [5.572, 3.792, 20.14], [2.24, 1.121, 20.14], [3.726, 7.723, 19.7], [5.687, 6.701, 20.087], [9.248, 8.875, 19.814], [1.99, 8.881, 19.931], [0.39, 3.551, 23.348], [2.157, 7.064, 15.072], [9.138, 2.257, 23.719], [8.944, 3.635, 19.685], [2.14, 0.887, 22.242], [7.722, 1.771, 14.919], [5.639, 7.509, 23.728], [3.89, 3.549, 23.345], [7.455, 1.266, 17.958], [5.641, 0.886, 22.242], [0.347, 9.246, 18.021], [2.09, 6.346, 20.069], [10.16, 1.37, 14.758], [3.888, 2.298, 21.759], [9.055, -0.14, 18.381], [4.118, 3.809, 18.052], [2.144, 4.697, 23.779], [3.89, -0.229, 21.956], [9.14, 6.143, 22.259], [2.139, 2.257, 23.713], [5.263, 10.161, 16.629], [3.906, 9.836, 15.27], [9.14, 9.954, 23.776], [0.39, 5.027, 21.966], [7.648, 7.557, 19.683], [0.389, 8.806, 23.355], [2.078, -0.137, 18.512], [2.166, 3.633, 19.702], [5.64, 2.256, 23.714], [0.382, 2.302, 21.761], [2.223, 5.106, 18.226], [5.64, 4.696, 23.778], [0.394, 7.688, 19.588], [0.381, 7.553, 21.773], [9.137, 7.51, 23.734], [6.39, -0.189, 14.218], [7.388, 2.3, 21.76], [10.626, 4.776, 14.673], [9.139, 0.89, 22.245], [7.283, 2.459, 19.667], [5.642, 6.138, 22.256], [7.391, 3.549, 23.347], [4.171, 9.509, 19.048], [5.571, 1.139, 19.882], [10.797, 4.353, 18.254], [3.593, 2.737, 16.212], [3.89, 8.805, 23.351], [7.392, 5.025, 21.964], [2.141, 9.952, 23.773], [10.793, 2.691, 19.614], [5.639, 9.952, 23.774], [2.137, 7.51, 23.726], [9.142, 4.698, 23.78], [5.627, 5.135, 18.657], [3.847, 2.461, 19.625], [7.39, 8.804, 23.354], [7.131, 9.241, 18.744], [2.14, 6.139, 22.256], [7.391, -0.228, 21.959], [3.888, 7.55, 21.771], [9.306, 6.394, 20.123], [3.295, 1.442, 17.768], [10.257, 3.175, 15.323], [5.702, -0.18, 18.349], [3.986, 1.256, 14.714], [1.034, 6.83, 17.7], [5.586, 2.876, 15.793], [5.808, 1.648, 14.265], [8.645, 9.944, 16.371], [8.9, 4.681, 18.095], [3.972, 6.363, 18.222], [6.923, 3.718, 18.031], [1.854, 5.273, 14.702], [8.265, -0.039, 14.595], [1.079, 8.133, 16.173], [10.84, 1.223, 18.266], [7.565, 6.094, 18.229], [2.679, 8.934, 16.924], [1.794, 10.186, 15.05], [8.92, 3.542, 16.557], [1.763, 2.383, 15.236], [7.291, 2.588, 16.558]]}, "run_times": ["melt and quench of 2 cells with the learned potential PET-MAD, 64 runs (165 atoms): 2,039 to 6,008 s each on 4 vCPUs (AMD EPYC, Intel Xeon).", "r²SCAN relaxation, 128 runs (165 atoms): 120 to 684 s each on 16 vCPUs (AMD EPYC, Intel Xeon).", "HSE06 single point, 4 runs (165 atoms): 611 to 783 s each on 16 vCPUs (AMD EPYC)."]}